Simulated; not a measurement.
{"formula": "Ba2CaSeO6", "space_group": "Fm-3m", "property": "surface energy and band edges", "of": {"face": "(1 1 1)", "termination": "half a plane of Ca, with Ba at 1.18 Å beneath it as cut"}, "method": {"name": "r²SCAN on a slab, with HSE06 for the band edges that are marked so", "program": "dft", "known_error": "In our tests on ten faces, ionisation energies were on average 0.4 eV off in HSE06 and 0.8 in r²SCAN, and up to 1.1 and 1.7 too low (MgO), and seven faces' affinities 0.3 and 0.4 eV off on average, and up to 0.9 and 1.2; the surface energy is untested."}, "notes": ["The band edges are the crystal's own, and leave out the face's states in the gap.", "The cut leaves half of one plane on each side, and a face that ends in a whole plane can have very different values.", "The cut breaks 20.6 Ba–O (2.91 Å) and 10.3 Ca–O (2.28 Å) bonds per nm², for the two new faces together.", "The slab is bare and stoichiometric. A learned potential (PET-OMat) chose its cut and starting positions, from which r²SCAN relaxed it, with its middle held. A reconstruction may have been missed.", "The remaining notes are on the crystal's structure and ground state.", "The gap in r²SCAN is typically 20 to 30% too narrow, by our tests."], "caution": "Some of these results are doubtful; see the notes after them.", "structure": {"cell": {"a": 8.203}, "sites": [["Ba", "8c", 0.25, 0.25, 0.25], ["Ca", "4a", 0, 0, 0], ["Se", "4b", 0.5, 0.5, 0.5], ["O", "24e", 0.2785, 0, 0]], "relaxed_in": "r²SCAN", "starting_structure": "a calculated one from the Materials Project", "slab": {"atoms": 100, "thickness_A": 23.7, "surface_cell": {"a": 5.8, "b": 10.05, "gamma": 90.0}}}, "values": {"surface_energy_J_per_m2": 1.24, "ionisation_energy_eV": 3.09, "electron_affinity_eV": 0.02, "ionisation_energy_hse06_eV": 3.8, "electron_affinity_hse06_eV": -0.46, "gap_at_face_eV": 2.29, "empty_surface_states_below_conduction_bottom_eV": 0.78, "tensile_surface_stress_averaged_over_directions_N_per_m": 0.7, "outer_atoms_move_out_from_slab_middle_A": {"Ca": -0.25}}, "ground_state": {"method": "r²SCAN", "program": "dft", "energy_above_hull_meV_per_atom": 0, "magnetic_order": "none"}, "notes_on_the_results": {"notes": ["The lowest of the face's empty states lies only 0.80 eV under the vacuum level, and so may reach well outside the face."]}, "run_times": {"this_property": ["The learned potential PET-OMat, first guess at the structure, which DFT may not use (10 atoms): 9 s on 4 vCPUs (Intel Xeon).", "The learned potential PET-OMat, screening and relaxations of candidate slabs, 3 runs (at most 128 atoms): from 49 s (1 face) to 4.0 min (7 faces) on 16 vCPUs (AMD EPYC), summing to 5.7 min.", "r²SCAN single point, 9 runs: from 8 s (10 atoms, 96 k-points) to 87 s (50 atoms, 16 k-points, cell with vacuum) on 4 vCPUs, summing to 5.4 min.", "r²SCAN single point, 4 runs (cell with vacuum): from 13 s (60 atoms, 8 k-points) to 51 s (60 atoms, 12 k-points) on 16 vCPUs, summing to 2.1 min.", "r²SCAN relaxation in a fixed cell, 2 runs (cell with vacuum): 25 s (30 atoms, 9 k-points, 4 steps) and 83 s (60 atoms, 6 k-points, 6 steps) on 4 vCPUs (Intel Xeon).", "r²SCAN relaxation in a fixed cell, 4 runs (cell with vacuum): from 21 s (60 atoms, 6 k-points, 8 steps) to 77 s (100 atoms, 6 k-points, 6 steps) on 16 vCPUs, summing to 2.5 min.", "r²SCAN single point with band energies, 3 runs (cell with vacuum): from 61 s (50 atoms, 16 k-points, bands at 17 k-points) to 85 s (60 atoms, 12 k-points, bands at 22 k-points) on 16 vCPUs, summing to 3.5 min.", "r²SCAN single point with band energies (10 atoms, 4×4×4 k-mesh, bands at 1 k-point): 8 s on 4 vCPUs (Intel Xeon).", "HSE06 single point with band energies (10 atoms, 4×4×4 k-mesh, bands at 1 k-point): 9 s on 16 vCPUs (AMD EPYC).", "HSE06 single point, 3 runs (cell with vacuum): from 16 s (30 atoms, 9 k-points) to 54 s (60 atoms, 6 k-points) on 16 vCPUs (AMD EPYC), summing to 1.7 min.", "Together these used 4.7 vCPU-hours.", "These runs were for 3 cuts of its faces together."]}}